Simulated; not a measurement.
{"formula": "PaZrMoO6", "space_group": "P-31c", "property": "magnetic ordering temperature, exchange couplings and magnons", "method": {"name": "r²SCAN+U (U = 2.7 eV on Mo) fit to collinear orders' energies, with a classical Monte Carlo", "program": "Our DFT code and UppASD 6.0.2", "known_error": "On oxides and fluorides with a U it was mostly too low, and came within a quarter of the measured ordering temperature for 7 of 9 in our first test but only 1 of 11 in a second, where it gave 0.1 to 2 times the measured one, and it was far too high for a ferromagnetic iodide."}, "notes": ["These values belong to the calculated collinear order, which may well not be the real one, and another order would have others.", "The couplings are from the energies of collinear orders, with the relaxed crystal held. 11 runs were made, in cells of up to 36 atoms. The k-meshes have 24 to 48 points.", "The magnons are from linear spin-wave theory without anisotropy.", "The Curie–Weiss temperature is much rougher than an ordering temperature, and can have the wrong sign where couplings compete.", "A coupling's neighbours are the number of such pairs that an atom of its first site has, on average.", "With the same couplings, quantum spins S would have mean-field and Curie–Weiss temperatures (S + 1)/S times as large as these classical ones.", "With a U the couplings and magnons may still be too strong. Classical spins order too low, which can hide that in the temperature.", "The values leave out spin–orbit coupling.", "The remaining notes are on the crystal's structure and ground state.", "Few compounds of Pa have been made, so a missing competing phase is likelier than usual.", "In r²SCAN+U, our DFT code puts Mo₂O₃, of which our lists have no measured sample, 0.2 eV per Mo below a mixture of Mo and MoO₂, with the metal at its fitted energy. VASP, whose U acts on other orbitals, puts it 0.1 eV above. So the energy of a reaction in which trivalent Mo changes its valence is unsure by a few tenths of an eV per Mo, which can bear on the energy above the hull.", "The gap in r²SCAN+U may be too narrow, but a U on Mo or W can also open a gap in a crystal that is really a metal.", "r²SCAN+U can choose the wrong magnetic order, or give one to a crystal that really has none."], "values": {"neel_temperature_K": 3.8, "mean_field_temperature_K": 9.9, "curie_weiss_temperature_K": -3.9, "model_keeps_the_order": true, "magnon_bandwidth_meV": 2.0, "fastest_magnon_speed_km_per_s": 0.78, "slowest_magnon_speed_km_per_s": 0.26, "mean_spins_with_what_they_induce_μB": {"Mo": 3.0}, "chief_couplings": [{"pair": "Mo–Mo", "distance_Å": 4.35, "neighbours": 2, "spins": "opposed", "J_meV": -1.16}, {"pair": "Mo–Mo", "distance_Å": 5.62, "neighbours": 6, "spins": "parallel", "J_meV": 0.13}, {"pair": "Mo–Mo", "distance_Å": 7.11, "neighbours": 6, "spins": "opposed", "J_meV": 0.09}, {"pair": "Mo–Mo", "distance_Å": 8.69, "neighbours": 2, "spins": "parallel", "J_meV": 0.0}]}, "structure": {"cell": {"a": 5.62, "c": 8.694}, "sites": [["Pa", "2c", "1/3", "2/3", 0.25], ["Zr", "2d", "2/3", "1/3", 0.25], ["Mo", "2b", 0, 0, 0], ["O", "12i", 0.0107, 0.3401, 0.629]], "relaxed_in": "r²SCAN+U (U = 2.7 eV on Mo)", "starting_structure": "a calculated one from the Alexandria database"}, "ground_state": {"method": "r²SCAN+U", "program": "our DFT code", "energy_above_hull_meV_per_atom": 173, "magnetic_order": "antiferromagnetic"}, "notes_on_the_results": {"notes": ["They are fitted to E = −Σ J e·e over pairs of unit vectors, so a positive J favours parallel spins. There are 4 couplings, out to 8.7 Å, which take in those of longer bonds. The fit has no separate term for one bond within that reach, at 7.11 Å, so its coupling is either missing or taken in by others. The fit misses the energies by 0.00 meV per spin, where those energies span 2.7 meV per spin.", "All of one atom's couplings add up to: Mo +2.56 meV. In such a sum each counts as positive where it favours this order. In the model, parallel spins lie 1.8 meV per spin above this order, with the structure held.", "In the model this order is stable against every small turn, so no spiral, canting or other order lies lower."]}, "run_times": {"this_property": ["Our DFT code, r²SCAN+U single point, 2 runs (18 atoms, 48 k-points, spin-polarised): 20 to 22 s each on 4 vCPUs (Intel Xeon).", "Our DFT code, r²SCAN+U single point, 9 runs (36 atoms, spin-polarised): from 19 s (32 k-points) to 95 s (24 k-points) on 16 vCPUs (Intel Xeon), summing to 5.8 min.", "UppASD, classical Heisenberg Monte Carlo temperature scan with the model's ground state and spin waves (2 spins and 16 couplings per cell, supercells of some thousands of spins): 20 s on 16 vCPUs (AMD EPYC).", "Together these used 1.7 vCPU-hours."]}}